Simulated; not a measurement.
{"formula": "Cu10Sn3", "space_group": "P6_3/m", "property": "Bader charges", "method": {"name": "r²SCAN, with Bader's analysis of the density", "program": "our DFT code", "known_error": "In our tests on over 100 crystals, our DFT code's and VASP's mean charges of an element differed by 0.01 e in the median, and by about 0.3 e at most, in perchlorates, where our DFT code's match a calculation with all the electrons."}, "notes": ["Sites are numbered by element in the order of the structure's list, and are given only where an element's atoms differ by 0.05 e or more.", "A Bader charge is not an oxidation state: in a salt it's usually smaller, and in an alloy it also counts how the atoms share the space.", "Our own script averages the atoms' charges, and gives any maximum of the density on a bond between two like atoms of a non-metal or metalloid to those atoms.", "Electrons between the atoms, as in an electride, count as an atom's unless the density has a maximum there.", "The values leave out spin–orbit coupling.", "The remaining notes are on the crystal's structure and ground state.", "A measured crystal that otherwise matches it is reported with a distortion to a lower symmetry, which the calculated one lacks.", "r²SCAN puts grey tin, the reference for Sn, about 0.1 eV per atom too far below white tin, the metal (against the real difference in Mehl et al., arXiv:2010.07168). So a metal's formation energy can be about 0.1 eV too high for each Sn atom, as our fit to measured intermetallics also finds, with a wide scatter. That changes its energy above the hull only where elemental Sn is a competing phase."], "values": {"mean_charges_e": {"Cu": -0.08, "Sn": 0.26}, "charges_of_unlike_sites_e": {"Cu1": -0.05, "Cu2": -0.12, "Cu3": -0.08, "Cu4": -0.08}, "mean_basin_volumes_Å3": {"Cu": 12.5, "Sn": 18.3}}, "structure": {"cell": {"a": 7.275, "c": 7.866}, "sites": [["Cu", "2b", 0, 0, 0], ["Cu", "2c", "1/3", "2/3", 0.25], ["Cu", "4f", "1/3", "2/3", 0.5768], ["Cu", "12i", 0.0277, 0.3572, 0.0837], ["Sn", "6h", 0.3173, 0.2947, 0.25]], "relaxed_in": "r²SCAN", "starting_structure": "a calculated one from the Materials Project"}, "ground_state": {"method": "r²SCAN", "program": "our DFT code", "energy_above_hull_meV_per_atom": 31, "magnetic_order": "none"}, "run_times": {"this_property": ["Our DFT code, r²SCAN single point with Bader charges (26 atoms, 7×7×7 k-mesh): 36 s on 16 vCPUs (AMD EPYC)."]}}